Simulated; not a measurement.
{"formula": "Li6MnFe2O6", "space_group": "C2/m", "property": "effective masses", "method": {"name": "r²SCAN+U without spin–orbit coupling or phonons, as the bare bands' conductivity masses, averaged over each edge's carriers at 300 K", "program": "The DFT code and BoltzTraP2 26.3.1"}, "notes": ["A carrier's mass is the harmonic mean over directions.", "The distance to the next band is the least at one k-point, among the states within 0.1 eV of the edge.", "A density-of-states mass is that of one band with both spins which would hold as many carriers.", "The moments are held in their order, which a real crystal may have lost at 300 K. Another order, even of nearly the same energy, can halve or double a heavy mass.", "Values are capped at 50 mₑ. A heavier mass is only rough, and the interpolation's noise can make it far too light.", "These masses can depend strongly on the U, and with the same U two codes differed by a quarter in one of our tests. Real carriers in such a crystal may hop as small polarons, which are left out.", "Coordinates of k are in the reciprocal axes of the conventional cell.", "The remaining notes are on the crystal's structure and ground state.", "In our tests on oxides, the gap in r²SCAN with a U missed measured ones by 0.5 eV on average, and was about as often too wide as too narrow.", "r²SCAN+U can choose the wrong magnetic order, or give one to a crystal that really has none."], "caution": "Some of these results are doubtful; see the notes after them.", "values": {"electron_mass_mₑ": 7.1, "electron_masses_by_direction_mₑ": {"along b": 3.6, "along [101]": 12, "at 20° from c": 17}, "electron_density_of_states_mass_mₑ": 6.5, "effective_density_of_conduction_states_at_300_K_per_cm3": 4.2e+20, "conduction_bottom_at": "near k = (1, 0.43, 0)", "distance_to_the_next_conduction_band_of_its_spin_eV": 0.0, "distance_to_the_conduction_bottom_of_the_other_spin_eV": 0.16, "hole_mass_mₑ": 9.2, "hole_masses_by_direction_mₑ": {"along b": 3.2, "at 5° from c": "over 50", "at 5° from the normal to the bc plane": "over 50"}, "hole_density_of_states_mass_mₑ": 14, "effective_density_of_valence_states_at_300_K_per_cm3": 1.3e+21, "valence_top_at": "near k = (0.08, 0.47, −0.5)", "distance_to_the_next_valence_band_of_its_spin_eV": 0.0, "distance_to_the_valence_top_of_the_other_spin_eV": 0.82}, "structure": {"cell": {"a": 11.507, "b": 3.257, "c": 7.594, "beta": 108.45}, "sites": [["Li", "4i", 0.0099, 0, 0.6536], ["Li", "4i", 0.3206, 0, 0.0103], ["Li", "4i", 0.3455, 0, 0.3258], ["Mn", "2a", 0, 0, 0], ["Fe", "4i", 0.3316, 0, 0.6692], ["O", "4i", 0.1454, 0, 0.536], ["O", "4i", 0.1926, 0, 0.133], ["O", "4i", 0.4806, 0, 0.2037]], "relaxed_in": "r²SCAN+U (U = 1.7 eV on Mn and 2.5 eV on Fe)", "starting_structure": "a calculated one from the Materials Project"}, "ground_state": {"method": "r²SCAN+U", "program": "dft", "energy_above_hull_meV_per_atom": 63, "magnetic_order": "ferrimagnetic", "kind_of_order_is_decided_in_this_method": false}, "notes_on_the_results": {"notes": ["Holes, whose edge lies at a point near k = (0.08, 0.47, −0.5): 3.19 mₑ along b, 100 at 5° from c and 560 at 5° from the normal to the bc plane, with a harmonic mean of 9.23. Their density-of-states mass, that of one band with both spins which would hold as many carriers as all their valleys do, is 14.0 mₑ. At the edge's own wavevector, the next band of its spin lies 0.03 eV lower. Among the states within 0.1 eV of the edge, that vertical distance falls to zero. The other spin's edge lies about 0.82 eV lower.", "The remaining notes are on the crystal's structure and ground state.", "The lowest calculated mixture of competing phases rests on the fitted energy of Fe, with which that metal's compounds are usually off by 0.1 eV for each of its atoms, and seldom by over 0.3. Alloys and other metal-rich compounds of Fe are left out in r²SCAN+U, and one of them might lower the mixture.", "The magnetic order is undecided, since the lowest states are too close to rank with confidence."], "on_the_method": {"known_error": "We have no test on magnets or on bands as narrow as its electrons' and holes', whose masses depend strongly on the functional and the U, and whose real carriers often hop as small polarons."}}, "run_times": {"this_property": ["r²SCAN+U single point with band energies, 6 runs (15 atoms, 288 k-points, spin-polarised): from 22 s (bands at 2 k-points) to 37 s (bands at 320 k-points) on 16 vCPUs (Intel Xeon), summing to 3.0 min.", "BoltzTraP2, band interpolation and Boltzmann transport (15 atoms, 7 bands, 572 irreducible k-points): 9 s on 4 vCPUs (AMD EPYC).", "Together these used 49 vCPU-minutes."]}}